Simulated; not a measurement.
{"formula": "K4GeSe4", "space_group": "P-43n", "property": "point defect", "of": {"defect": "Sb on Ge's site", "site": ["Ge", "6c", 0.25, 0.5, 0]}, "method": {"name": "HSE06 supercell at one k-point, with the atoms held where r²SCAN+rVV10 left them after a search in PBEsol, and corrected for its size", "program": "VASP 6.6.1, with our DFT code for the band gap and the permittivities, and pydefect 0.10.1 for the correction"}, "notes": ["Charges from +1 to −1 were calculated, in a supercell of 72 atoms whose images lie 13.2 Å apart. There, at one mean-value k-point, away from Γ, VASP relaxed eleven defect structures with PBEsol, and then, with r²SCAN+rVV10, the best at each charge that the defect held. A relaxation stops, often at its first step in the second functional, once it is predicted to gain under 4 meV more in the first or 8 meV in the second, and that gain is counted. One that runs out of steps may have up to 50 meV left. The size correction (after Kumagai and Oba) uses a static permittivity of 6.6. Of two sites it is on the one that is lowest at a charge of +1, by 0.00 eV in PBEsol. Its other charges were started only there, and on another site its levels may differ.", "Only the nearest neighbours are listed, so longer bonds may be left out.", "The remaining notes are on the crystal's structure and ground state.", "The gap in r²SCAN+rVV10 is typically 20 to 30% too narrow, by our tests."], "caution": "Some of these results are doubtful; see the notes after them.", "values": {"host_band_gap_eV": 3.23, "stable_charges": [1, 0, -1], "transition_levels": [{"charges": "+1/0", "above_valence_band_eV": 1.82, "below_conduction_band_eV": 1.41}, {"charges": "0/-1", "above_valence_band_eV": 2.5, "below_conduction_band_eV": 0.73}]}, "structure": {"cell": {"a": 13.19}, "sites": [["K", "8e", 0.1498, 0.1498, 0.1498], ["K", "24i", 0.089, 0.3507, 0.8677], ["Ge", "2a", 0, 0, 0], ["Ge", "6c", 0.25, 0.5, 0], ["Se", "8e", 0.3969, 0.3969, 0.3969], ["Se", "24i", 0.0984, 0.3472, 0.614]], "relaxed_in": "r²SCAN+rVV10", "starting_structure": "a calculated one from the Materials Project"}, "ground_state": {"method": "r²SCAN+rVV10", "program": "our DFT code", "energy_above_hull_meV_per_atom": 0, "magnetic_order": "none"}, "notes_on_the_results": {"notes": ["VASP then ran HSE06 on three of the defect's structures and on the perfect cell, with the atoms held. Those are the states that were stable in r²SCAN or might become so, and the hybrid hasn't tested any other charge. The valence-band top is the perfect cell's highest level, moved by r²SCAN's step from its k-point to the true top, and the gap of 3.2 eV is HSE06's by our DFT code.", "As the Fermi level rises through the gap, the defect's charge goes from +1 to 0, then −1. (+1/0) lies 1.82 eV above the valence-band top and 1.41 eV below the conduction-band bottom. (0/−1) lies 2.50 eV above the valence-band top and 0.73 eV below the conduction-band bottom.", "Counting from the valence-band top, the study from r²SCAN+rVV10's energies, in the same gap, has (+1/0) at 1.58 eV; (0/−1) at 2.33 eV.", "At a charge of +1, it has 4 Se at 2.47 Å, where Ge had 4 Se at 2.36 Å. At a charge of 0, with one unpaired electron and 89% of the atoms' spin on four Se and one Sb, it has 4 Se at 2.58 Å, where Ge had 4 Se at 2.36 Å. At a charge of −1, it has 4 Se at 2.71 Å, where Ge had 4 Se at 2.36 Å.", "HSE06 often makes so wide a gap too narrow, by a few tenths of an eV or, in the widest, by over 2 eV, so levels may lie further from one edge or both than is given, and one just inside the true gap may be missed."], "on_the_method": {"known_error": "Twenty donors' levels were 0.13 eV from measured ones on average, but the eight deeper than 0.1 eV were 0.3 off and the worst 1.2."}}, "run_times": {"this_property": ["Our DFT code, r²SCAN single point (72 atoms, 4 k-points): 59 s on 4 vCPUs (Intel Xeon).", "Our DFT code, r²SCAN single point (72 atoms, 3×3×3 k-mesh): 55 s on 16 vCPUs (Intel Xeon).", "Our DFT code, r²SCAN single point with band energies, 4 runs (72 atoms): from 40 s (4 k-points, bands at 7 k-points) to 63 s (4 k-points, bands at 6 k-points) on 16 vCPUs (Intel Xeon), summing to 3.5 min.", "Our DFT code, HSE06 single point with band energies (72 atoms, 4 k-points, bands at 1 k-point): 46 min on 32 vCPUs (Intel Xeon).", "Our DFT code, r²SCAN DFPT Γ-point phonons, permittivity and Born charges with their ground state (72 atoms, 2×2×2 k-mesh, 4×4×4 k-mesh for the field's response in a reduced basis): 2.3 h on 32 vCPUs (Intel Xeon).", "pydefect, finite-size charge corrections, 12 runs: 2 to 5 s each on 4 vCPUs (Intel Xeon), summing to 39 s.", "Its runs, timed or not, include those on the perfect crystal, and the semilocal search for the defect's structures."]}}